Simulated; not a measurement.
{"formula": "LuCrOS2", "space_group": "C2/m", "property": "magnetic ordering temperature, exchange couplings and magnons", "method": {"name": "r²SCAN fit to collinear orders' energies, with a classical Monte Carlo", "program": "The DFT code and UppASD 6.0.2", "known_error": "On insulators in our tests, it came within a quarter of the measured ordering temperature for 8 of 17, and was mostly too high."}, "notes": ["The couplings are from the energies of collinear orders, with the relaxed crystal held. 21 runs were made, in cells of up to 40 atoms. The k-meshes have 96 to 384 points.", "The Curie–Weiss temperature is much rougher than an ordering temperature, and can have the wrong sign where couplings compete.", "A coupling's neighbours are the number of such pairs that an atom of its first site has, on average.", "With the same couplings, quantum spins S would have mean-field and Curie–Weiss temperatures (S + 1)/S times as large as these classical ones.", "For Cr, Mn, Fe and Ni, r²SCAN's couplings are about 1.2 to 2.2 times too strong (judging by Alaei et al., arXiv:2504.15764). Classical spins order too low, which partly hides that in the temperature.", "An element's sites are numbered as they come in the structure.", "The remaining notes are on the crystal's structure and ground state.", "r²SCAN can choose the wrong magnetic order, or give one to a crystal that really has none."], "caution": "The crystal's structure or ground state is in some doubt; see the notes after the results.", "values": {"curie_temperature_K": 75, "mean_field_temperature_K": 122, "curie_weiss_temperature_K": 122, "model_keeps_the_order": true, "magnon_bandwidth_meV": 37, "spin_wave_stiffness_meV_Å2": 40, "exchange_stiffness_pJ_per_m": 0.62, "mean_spins_with_what_they_induce_μB": {"Cr1": 3.0, "Cr2": 3.0}, "chief_couplings": [{"pair": "Cr1–Cr1", "distance_Å": 3.52, "neighbours": 2, "J_meV": 9.0}, {"pair": "Cr1–Cr1", "distance_Å": 5.93, "neighbours": 4, "J_meV": 0.13}, {"pair": "Cr1–Cr1", "distance_Å": 7.05, "neighbours": 2, "J_meV": -2.6}, {"pair": "Cr2–Cr2", "distance_Å": 3.52, "neighbours": 2, "J_meV": 5.8}, {"pair": "Cr2–Cr2", "distance_Å": 5.93, "neighbours": 4, "J_meV": 0.7}, {"pair": "Cr2–Cr2", "distance_Å": 7.05, "neighbours": 2, "J_meV": -1.6}, {"pair": "Cr1–Cr2", "distance_Å": 4.23, "neighbours": 4, "J_meV": 4.2}, {"pair": "Cr1–Cr2", "distance_Å": 6.54, "neighbours": 4, "J_meV": 0.6}, {"pair": "Cr1–Cr2", "distance_Å": 6.76, "neighbours": 2, "J_meV": -0.02}, {"pair": "Cr1–Cr2", "distance_Å": 6.93, "neighbours": 2, "J_meV": 0.14}]}, "structure": {"cell": {"a": 11.324, "b": 3.524, "c": 7.69, "beta": 91.54}, "sites": [["Lu", "4i", 0.2382, 0, 0.2989], ["Cr", "2a", 0, 0, 0], ["Cr", "2d", 0, 0.5, 0.5], ["O", "4i", 0.3317, 0, 0.5649], ["S", "4i", 0.0544, 0, 0.7019], ["S", "4i", 0.3581, 0, 0.9638]], "relaxed_in": "r²SCAN", "starting_structure": "a guess, made by putting other elements into another crystal's structure, and relaxing or resizing it with learned potentials"}, "ground_state": {"method": "r²SCAN", "program": "dft", "energy_above_hull_meV_per_atom": 53, "magnetic_order": "ferromagnetic"}, "notes_on_the_results": {"notes": ["They are fitted to E = −Σ J e·e over pairs of unit vectors, so a positive J favours parallel spins. There are 10 couplings, out to 7.0 Å, which take in those of longer bonds. The fit misses the energies by 0.04 meV per spin, where those energies span 26 meV per spin.", "All of one atom's couplings add up to: Cr1 +32.6, Cr2 +30.7 meV.", "In the model this order is stable against every small turn, so no spiral, canting or other order lies lower.", "The magnons are from linear spin-wave theory without anisotropy. Their stiffness is the geometric mean of three principal values that run from 21 to 96 meV Å².", "The remaining notes are on the crystal's structure and ground state.", "Without a U, the gap in r²SCAN of a compound with moments on an open d shell can be several times too narrow."]}, "run_times": {"this_property": ["r²SCAN single point, 14 runs (spin-polarised): from 66 s (10 atoms, 384 k-points) to 30 min (20 atoms, 192 k-points) on 4 vCPUs (Intel Xeon), summing to 73 min.", "r²SCAN single point, 7 runs (spin-polarised): from 1.8 min (40 atoms, 96 k-points) to 9.2 min (30 atoms, 160 k-points) on 16 vCPUs (Intel Xeon), summing to 34 min.", "UppASD, classical Heisenberg Monte Carlo temperature scan with the model's ground state and spin waves (2 spins and 20 couplings per cell, supercells of some thousands of spins): 43 s on 16 vCPUs (AMD EPYC).", "Together these used 14 vCPU-hours."]}}